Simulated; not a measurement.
{"formula": "KLiSiAs2", "space_group": "C2/m", "property": "refractive index and optical absorption", "method": {"name": "r²SCAN by independent particles, moved to HSE06's gap, without excitons, local fields, phonons or spin–orbit coupling", "program": "dft", "known_error": "In our tests on 54 crystals with direct gaps over 1.2 eV, it missed the refractive index measured below the gap by 3% on average, while Abbe numbers were about a quarter too high, and absorption near the edge was often only half the measured."}, "notes": ["Coordinates of k are in the reciprocal axes of the conventional cell."], "caution": "Some of these results are doubtful; see the notes after them.", "values": {"refractive_index_at_long_wavelengths": 2.78, "electronic_permittivity": 7.73, "refractive_index_at_589_nm": 2.98, "refractive_index_at_589_nm_by_polarisation": {"perpendicular to the bc plane": 2.82, "along b": 2.94, "along c": 3.16}, "birefringence_at_long_wavelengths": 0.443, "birefringence_at_589_nm": 0.345, "abbe_number": null, "onset_of_direct_absorption_at_1_per_μm_eV": 0.87, "onset_above_band_gap_eV": 0.3, "onset_of_direct_absorption_at_10_per_μm_eV": 2.64, "direct_absorption_at_589_nm_per_μm": 2.8, "efficiency_of_an_ideal_solar_cell_0.5_μm_thick_by_direct_absorption_percent": 13.2}, "structure": {"cell": {"a": 13.352, "b": 3.912, "c": 10.343, "beta": 120.34}, "sites": [["K", "4i", 0.1776, 0, 0.137], ["Li", "4i", 0.3469, 0, 0.575], ["Si", "4i", 0.0259, 0, 0.6659], ["As", "4i", 0.1509, 0, 0.5688], ["As", "4i", 0.4556, 0, 0.1816]], "relaxed_in": "r²SCAN", "starting_structure": "a calculated one from the Alexandria database"}, "ground_state": {"method": "r²SCAN", "program": "dft", "energy_above_hull_meV_per_atom": 24, "magnetic_order": "none"}, "notes_on_the_results": {"notes": ["Every transition is moved up by 0.36 eV, which makes the least direct gap 0.74 eV, as in HSE06. The band gap in HSE06 is 0.56 eV, and without phonons nothing is absorbed between the two.", "The transition across r²SCAN's least direct gap, at the zone-boundary point k = (1, 0, 0), is forbidden or nearly so: its Kane energy 2|p|²/m is under 0.01 eV. No transition at that point up to 3.0 eV higher has a mean Kane energy of 1 eV.", "Some polarisation reaches 1 per μm at 0.78 eV, and at 2.04 eV all of them do, a spread of 1.26 eV. The first polarisation lies along b and the last at 43° from a, 90° apart. In between, the strongest absorption falls back to 1.9 per μm, at 1.94 eV.", "Up to 8 eV, the mean ε₂, smoothed by 0.1 eV, has peaks of 1.3 at 1.0 eV, 1.5 at 1.4 eV, 12 at 4.7 eV and 11 at 5.6 eV.", "Light of 589 nm lies above the direct gap, so the index there is the real part of a complex one, which we haven't tested and which can change fast with the wavelength. The mean index rises by 0.3885 from 656 to 486 nm, for an Abbe number of 5.1, which doesn't count, since the crystal absorbs at or near those wavelengths.", "Sunlight (AM1.5G) offers 64.2 mA/cm² above the band gap of 0.56 eV, of which a film 500 nm thick on a mirror, with no reflection at its front, absorbs 49.2 by direct transitions. With only the radiative loss of a perfect absorber with that gap, a film's efficiency would be 13.2%.", "The onsets share the error of HSE06's gap. In our tests on 27 semiconductors to which it gave under 1 eV, HSE06 missed the measured gap by 0.2 eV on average.", "The remaining notes are on the crystal's structure and ground state.", "In r²SCAN, a gap as narrow as this crystal's is often half the real one, or less."]}, "run_times": {"this_property": ["HSE06 single point with band energies, 5 runs (10 atoms, 81 k-points): from 9 s (bands at 4 k-points) to 39 s (bands at 10 k-points) on 16 vCPUs, summing to 2.1 min.", "r²SCAN single point with independent-particle optics (10 atoms, 144 k-points, 90 bands, k·p interpolation between the k-points): 75 s on 4 vCPUs (Intel Xeon).", "r²SCAN single point with independent-particle optics (10 atoms, 144 k-points, 1 k-point for the optics, 13 empty bands): 29 s on 4 vCPUs (Intel Xeon).", "Together these used 41 vCPU-minutes."]}}